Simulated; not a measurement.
{"formula": "HfNiGa", "space_group": "P-62m", "property": "orbital make-up of the electronic states", "method": {"name": "r²SCAN, with Löwdin's projections of the states", "program": "our DFT code", "known_error": "In our tests on 61 crystals, our DFT code and VASP agreed within 0.05 eV on a centre and 1 point on a share nine times in ten, but another choice of orbitals often changes a share by 10 to 60% of itself, and typically moves a centre by 0.1 eV, or by 0.3 for an early metal's d and 0.7 for a metal's p."}, "notes": ["Our DFT code projects the states on free atoms' orbitals, made orthogonal by Löwdin's method, and our own script averages over energy, so counts and shares are approximate.", "A shell's centre is the mean energy of the middle 80% of its filled states, over all its element's atoms, and its marks are the means around their 10% and 90% points. Its count includes its share of the bonds, so a formally empty shell has one too.", "Energies are from the Fermi level, and states are counted down to −12 eV, or −17 for Hf 5d, Ga 4s and Ga 4p. A shell may have gaps between its marks, so its centre is a mean and needn't be a level. Weight in a distant band can pull a mark far out, and the centre too.", "Densities of states are of both spins, and are converged to about 5%, except beside narrow peaks and in dips. Those at the Fermi level are averaged over about 0.1 eV, so beside a steep edge they take in its tail.", "The rest of the states lies in shells that aren't named, such as most elements' outer s, or in no orbital, as between the atoms. Most metals' empty p shells aren't projected on, so their neighbours' counts and shares take in part of that weight.", "These states are calculated without spin–orbit coupling, which would split Hf 5d."], "values": {"filled_shells": {"Hf 5d": {"electrons_per_atom": 3.1, "centre_eV": -2.73, "lower_mark_eV": -6.2, "upper_mark_eV": -0.6}, "Ni 3d": {"electrons_per_atom": 8.8, "centre_eV": -2.46, "lower_mark_eV": -3.6, "upper_mark_eV": -1.3}, "Ga 4s": {"electrons_per_atom": 1.1, "centre_eV": -7.25, "lower_mark_eV": -9.5, "upper_mark_eV": -3.2}, "Ga 4p": {"electrons_per_atom": 2.5, "centre_eV": -3.28, "lower_mark_eV": -7.0, "upper_mark_eV": -0.7}}, "states_at_the_fermi_level_per_eV_per_atom": 0.25, "mean_states_per_eV_per_atom_in_ranges_from_the_fermi_level": {"−1.5 to 0 eV": 0.61, "−0.3 to 0 eV": 0.36, "0 to 0.3 eV": 0.27, "0 to 1.5 eV": 0.52}, "shares_at_the_fermi_level_percent": {"Hf 5d": 43, "Ni 3d": 30, "Ga 4p": 15, "Ga 4s": 2, "the rest": 10}, "states_at_the_fermi_level_per_eV_per_atom_of_its_element": {"Hf 5d": 0.32, "Ni 3d": 0.22, "Ga 4s": 0.012, "Ga 4p": 0.11}}, "structure": {"cell": {"a": 6.822, "c": 3.386}, "sites": [["Hf", "3f", 0.4018, 0, 0], ["Ni", "1a", 0, 0, 0], ["Ni", "2d", "1/3", "2/3", 0.5], ["Ga", "3g", 0.7396, 0, 0.5]], "relaxed_in": "r²SCAN", "starting_structure": "a calculated one from the Materials Project"}, "ground_state": {"method": "r²SCAN", "program": "our DFT code", "energy_above_hull_meV_per_atom": 0, "magnetic_order": "none"}, "notes_on_the_results": {"notes": ["Within 1.5 eV of the Fermi level the density of states, per eV and atom and averaged over about 0.1 eV, is highest (0.87) at the lower end of that range. Within 1.5 eV of the Fermi level it is lowest (0.25) at the Fermi level."]}, "run_times": {"this_property": ["Our DFT code, r²SCAN single point with density of states (9 atoms, 396 k-points, 2,299-point k-mesh for the density of states): 2.8 min on 4 vCPUs (Intel Xeon)."]}}